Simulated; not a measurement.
{"formula": "TaRuGa", "space_group": "P-62m", "property": "Bader charges", "method": {"name": "r²SCAN, with Bader's analysis of the density", "program": "our DFT code", "known_error": "In our tests on over 100 crystals, our DFT code's and VASP's mean charges of an element differed by 0.01 e in the median, and by about 0.3 e at most, in perchlorates, where our DFT code's match a calculation with all the electrons."}, "notes": ["Sites are numbered by element in the order of the structure's list, and are given only where an element's atoms differ by 0.05 e or more.", "A Bader charge is not an oxidation state: in a salt it's usually smaller, and in an alloy it also counts how the atoms share the space.", "Our own script averages the atoms' charges, and gives any maximum of the density on a bond between two like atoms of a non-metal or metalloid to those atoms.", "Electrons between the atoms, as in an electride, count as an atom's unless the density has a maximum there.", "The values leave out spin–orbit coupling."], "structure": {"cell": {"a": 7.236, "c": 3.055}, "sites": [["Ta", "3f", 0.3766, 0, 0], ["Ru", "1a", 0, 0, 0], ["Ru", "2d", "1/3", "2/3", 0.5], ["Ga", "3g", 0.7141, 0, 0.5]], "relaxed_in": "r²SCAN", "starting_structure": "a calculated one from the Alexandria database"}, "values": {"mean_charges_e": {"Ta": 1.24, "Ru": -1.24, "Ga": 0.0}, "charges_of_unlike_sites_e": {"Ru1": -1.04, "Ru2": -1.34}, "mean_basin_volumes_Å3": {"Ta": 14.1, "Ru": 18.5, "Ga": 13.6}}, "ground_state": {"method": "r²SCAN", "program": "our DFT code", "energy_above_hull_meV_per_atom": 119, "magnetic_order": "none"}, "run_times": {"this_property": ["Our DFT code, r²SCAN single point with Bader charges (9 atoms, 784 k-points): 54 s on 4 vCPUs (Intel Xeon)."]}}